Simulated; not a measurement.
{"formula": "Ag2CuCl6", "space_group": "P2_1/c", "property": "Bader charges", "method": {"name": "r²SCAN+U+rVV10 (U = 3 eV on Cu), with Bader's analysis of the density", "program": "our DFT code", "known_error": "In our tests on over 100 crystals, our DFT code's and VASP's mean charges of an element differed by 0.01 e in the median, and by about 0.3 e at most, in perchlorates, where our DFT code's match a calculation with all the electrons."}, "notes": ["A Bader charge is not an oxidation state: in a salt it's usually smaller, and in an alloy it also counts how the atoms share the space.", "Our own script averages the atoms' charges, and gives any maximum of the density on a bond between two like atoms of a non-metal or metalloid to those atoms.", "Electrons between the atoms, as in an electride, count as an atom's unless the density has a maximum there.", "The remaining notes are on the crystal's structure and ground state.", "r²SCAN+U+rVV10 can choose the wrong magnetic order, or give one to a crystal that really has none."], "caution": "The crystal's structure or ground state is in some doubt; see the notes after the results.", "structure": {"cell": {"a": 6.096, "b": 6.489, "c": 11.321, "beta": 115.47}, "sites": [["Ag", "4e", 0.3261, 0.1399, 0.8292], ["Cu", "2a", 0, 0, 0], ["Cl", "4e", 0.0952, 0.1956, 0.4329], ["Cl", "4e", 0.2227, 0.6754, 0.4153], ["Cl", "4e", 0.4206, 0.0378, 0.2563]], "relaxed_in": "r²SCAN+U+rVV10 (U = 3 eV on Cu)", "starting_structure": "a calculated one from the Alexandria database"}, "values": {"mean_charges_e": {"Ag": 0.83, "Cu": 1.0, "Cl": -0.44}, "mean_basin_volumes_Å3": {"Ag": 17.8, "Cu": 11.0, "Cl": 25.9}}, "ground_state": {"method": "r²SCAN+U+rVV10", "program": "our DFT code", "energy_above_hull_meV_per_atom": 1, "magnetic_order": "ferromagnetic", "kind_of_order_is_decided_in_this_method": false}, "notes_on_the_results": {"notes": ["The remaining notes are on the crystal's structure and ground state.", "The magnetic order is undecided, since the lowest states are too close to rank with confidence.", "The crystal comes out as a metal with its U, which suits insulators: a U favours moments, and an order of charges or orbitals that would open a gap can be missed."]}, "run_times": {"this_property": ["Our DFT code, r²SCAN+U+rVV10 single point with Bader charges (18 atoms, 240 k-points, spin-polarised): 2.3 min on 16 vCPUs (Intel Xeon)."]}}